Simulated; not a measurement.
{"formula": "Co8Al", "space_group": "I4/mmm", "property": "phonon-limited electrical resistivity", "method": {"name": "Harmonic phonons and their coupling to each spin's electrons by linear response in PBEsol, without spin–orbit coupling, and then the Boltzmann equation with the spins held in the ground state's order, whose result our own script scales to the converged plasma energies", "program": "dft", "known_error": "It leaves out magnons and disorder of the spins, and in our tests it gave 0.24 to 0.79 times the measured resistivities of seven magnets that are ordered at 300 K, and Fe's current a polarisation of 21%, against 77% measured in a film (arXiv:2412.20531)."}, "notes": ["The mesh of phonons stands for a supercell 15 Å wide.", "The resistivity that is given without an axis is the inverse of the conductivity's mean over directions, any mean free path is a mean too, and each plasma energy a root mean square.", "The current is shared between the spins by Ziman's formula, as if only phonons scattered, and no collision flipped a spin.", "Magnons and disorder of the spins are left out. They add to the resistivity and mix the two spins' currents, the more so the nearer the ordering temperature is, which isn't calculated here.", "A magnet's phonons are interpolated plainly, with no correction from the mesh for the Fermi surface, which can put λ a fifth or more off.", "These numbers are for spins that are held in order, which can itself make directions differ. If the real crystal orders only below 300 K, or not at all, then at 300 K its current isn't polarised, and any disordered moments may scatter more than the phonons do.", "It's in PBEsol since we don't run r²SCAN's linear response on magnets.", "The remaining notes are on the crystal's structure and ground state.", "r²SCAN puts the magnetic metals Cr, Fe and Co too low in energy beside many of their compounds, so one that has been made can seem unstable, most of all where that element is among its competing phases.", "r²SCAN can give a metal moments that are too large, or that the real one lacks, and can choose the wrong order."], "caution": "Some of these results are doubtful; see the notes after them.", "values": {"resistivity_300K_microohm_cm": 4.3, "resistivity_by_axis_300K_microohm_cm": {"a": 4.3, "c": 4.2}, "current_weighted_mean_free_path_300K_nm": 36, "currents_spin_polarisation_towards_the_majority_percent": 93, "largest_size_of_that_polarisation_along_any_direction_percent": 96, "carriers_by_spin": {"majority": {"plasma_energy_eV": 4.5, "states_at_fermi_level_per_eV_per_atom": 0.19, "electron_phonon_coupling_lambda": 0.086, "transport_electron_phonon_coupling": 0.087}, "minority": {"plasma_energy_eV": 2.4, "states_at_fermi_level_per_eV_per_atom": 0.9, "electron_phonon_coupling_lambda": 0.63, "transport_electron_phonon_coupling": 0.7}}}, "structure": {"cell": {"a": 7.509, "c": 3.536}, "sites": [["Co", "8h", 0.3285, 0.3285, 0], ["Co", "8i", 0.3389, 0, 0], ["Al", "2a", 0, 0, 0]], "relaxed_in": "r²SCAN", "starting_structure": "a calculated one from the Alexandria database"}, "ground_state": {"method": "r²SCAN", "program": "dft", "energy_above_hull_meV_per_atom": 50, "magnetic_order": "ferromagnetic"}, "notes_on_the_results": {"notes": ["The values aren't for the structure given, but for the one to which it relaxes again in PBEsol, where its volume is 4.2% smaller. The moments within its atoms' spheres are 18% below the ground state's, and its net moment is 11.52 μB per formula unit, against the ground state's 13.73.", "Any mean free path isn't scaled to the converged plasma energies, and its convergence wasn't checked. With an eighth of the points on the mesh for the Fermi surface, the resistivity differs by up to 6%. For any spin that carries much of the current, the full mesh's density of states is within 3% of the converged one. The phonons' own mesh wasn't refined."]}, "run_times": {"this_property": ["PBEsol single point, 2 runs (9 atoms, spin-polarised): 6 s (81 k-points) and 10 s (1,029 k-points) on 4 vCPUs.", "PBEsol relaxation (9 atoms, 375 k-points, spin-polarised, 6 steps): 23 s on 4 vCPUs (Intel Xeon).", "PBEsol DFPT electron–phonon coupling with its ground state and Boltzmann resistivity (9 atoms, 192 k-points, 24-point q-mesh, 5,184-point fine k- and q-mesh, spin-polarised): 48 min on 60 vCPUs (AMD EPYC).", "Together these used 48 vCPU-hours."]}}